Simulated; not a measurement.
{"material": "amorphous As₃₈Si₂₉Se₃₃", "nominal_atomic_percent": {"As": 38.0, "Se": 33.0, "Si": 29.0}, "how_its_cells_were_made": "A learned potential (a NEP) cooled 6 melts of about 100 atoms (starting temperature 1200 K) at 0.7 K/ps, under 0.3 GPa, and another, PET-MAD, annealed them. VASP, in r²SCAN+rVV10 without spin, then relaxed each glass's atoms and volume at 0 K. The melts were cooled under a load, which was chosen to bring six trial glasses near their measured densities. So fast a quench leaves more disorder than a real glass has, and the composition may really crystallise or unmix.", "cell": "Number 3 of 6. One cell's values scatter about the glass's.", "atoms_in_the_cell": {"As": 38, "Se": 33, "Si": 29}, "structure": {"method": "A learned potential's quench, last relaxed in r²SCAN+rVV10 by our DFT code.", "cubic_cell_side_angstrom": 14.037, "positions_angstrom": {"As": [[0.86, 10.32, 3.51], [12.27, 13.63, 13.04], [8.95, 13.72, 3.35], [6.77, 12.55, 3.16], [3.71, 10.57, 7.48], [5.59, 9.59, 8.84], [5.59, 12.86, 5.34], [12.95, 10.6, 11.08], [6.39, 3.61, 13.0], [7.08, 0.19, 12.26], [11.56, 3.06, 10.94], [13.0, 11.85, 8.92], [9.95, 12.53, 1.4], [0.37, 8.88, 7.73], [12.69, 5.5, 8.61], [11.62, 3.89, 13.25], [0.79, 7.37, 11.23], [1.99, 10.0, 9.19], [4.05, 6.31, 9.64], [13.92, 11.26, 1.39], [7.34, 13.38, 6.97], [5.91, 1.16, 1.75], [0.87, 6.93, 4.76], [0.29, 4.9, 3.46], [9.69, 13.76, 10.24], [5.72, 3.62, 1.34], [0.75, 13.59, 1.69], [8.33, 2.13, 13.17], [8.52, 1.68, 9.2], [9.49, 10.13, 1.79], [12.69, 7.9, 5.11], [0.92, 4.92, 7.9], [6.27, 1.19, 10.13], [13.22, 7.9, 1.48], [1.39, 8.09, 2.58], [3.98, 1.91, 7.19], [6.49, 11.27, 10.43], [4.02, 7.03, 7.18]], "Se": [[1.22, 13.53, 5.43], [0.76, 1.2, 8.59], [6.86, 4.65, 7.96], [4.53, 12.25, 13.93], [8.21, 10.08, 13.74], [3.87, 5.11, 5.7], [11.51, 8.73, 10.38], [6.02, 7.25, 12.73], [2.55, 5.29, 0.19], [11.07, 13.9, 6.57], [6.65, 2.56, 4.76], [8.79, 6.46, 0.66], [9.81, 7.04, 7.38], [13.15, 6.11, 12.82], [9.72, 10.59, 8.14], [0.44, 13.36, 12.12], [7.48, 5.93, 4.76], [11.18, 11.52, 12.41], [2.43, 2.62, 2.67], [1.31, 3.63, 11.1], [9.83, 3.3, 6.36], [8.84, 5.3, 11.01], [7.6, 9.51, 5.4], [3.28, 1.68, 13.07], [10.61, 5.2, 3.17], [12.84, 0.31, 2.95], [6.07, 8.65, 2.32], [11.55, 10.96, 4.33], [13.57, 2.86, 0.2], [3.61, 9.47, 12.24], [3.12, 11.08, 3.19], [3.1, 13.01, 10.66], [13.37, 3.29, 4.96]], "Si": [[7.25, 8.17, 0.39], [10.03, 12.47, 5.09], [1.64, 7.02, 7.08], [2.39, 13.22, 3.44], [10.8, 12.6, 8.47], [6.03, 13.12, 8.96], [2.44, 0.21, 7.28], [1.78, 5.61, 10.01], [4.5, 11.54, 11.74], [12.05, 12.26, 2.5], [7.61, 5.6, 12.93], [8.48, 11.39, 6.41], [4.91, 1.14, 5.24], [11.41, 4.43, 5.2], [3.48, 3.23, 0.72], [6.06, 4.49, 5.8], [3.74, 8.66, 10.08], [5.12, 0.41, 13.67], [7.5, 10.25, 3.21], [8.62, 5.25, 6.62], [9.2, 3.0, 11.09], [11.81, 6.25, 6.56], [13.29, 7.64, 9.47], [3.93, 0.95, 3.15], [11.71, 0.71, 10.98], [0.72, 4.47, 13.14], [12.5, 6.45, 3.15], [3.78, 12.73, 8.46], [13.64, 13.84, 9.99]]}}, "density": {"method": "The volume that VASP's r²SCAN+rVV10 gave after the learned potential's quench.", "known_error": "It was about 4% under the measured density in 32 chalcogenide glasses and films.", "g_per_cm3": 3.76}, "thermal_conductivity": {"method": "Calculated by the harmonic theory of Allen and Feldman, in r²SCAN+rVV10 without spin, by our plane-wave PAW DFT code. That relaxed the cell's atoms again at its volume, to 0.003 eV/Å, and found its force constants by perturbation theory, at 300 eV and Γ. They were interpolated to 4×4×4 wavevectors. The long-ranged forces of the Born charges are left out in this cell, where the filled and empty levels at that k-point, which may be a defect's, lie within 0.5 eV, and the levels there are smeared by 0.05 eV. A mode's diffusivity sums its couplings to the others by the heat flux, and we gave that sum's delta function a Gaussian's standard deviation of 0.54 meV, which is four spacings of the lower half of the modes. The modes have Bose–Einstein statistics, and the structure is frozen at every temperature. Anharmonicity, the long free paths of sound waves, any electrons' heat and a film's interfaces are left out.", "known_error": "It usually reads low, and it failed its check on changes. For about 35 chalcogenide glasses and films at room temperature, it gave a median of about 0.75 of the measured value, and 0.6 to 1.15 for eight in ten. Most bulk selenides read about 0.7, as did Ge₂Sb₂Te₅, the best-measured film, while one laboratory's films and two Te-rich glasses mostly read high. It followed the changes among bulk Ge–Ga–Se glasses, but among like tellurides it did worse than assuming none. Other temperatures are unchecked, and many such glasses soften or crystallise below 600 K.", "at_300_k_w_per_m_k": 0.149, "along_x_y_and_z_at_300_k_w_per_m_k": [0.155, 0.157, 0.136], "by_temperature_w_per_m_k": {"100 K": 0.128, "150 K": 0.139, "200 K": 0.144, "250 K": 0.148, "300 K": 0.149, "400 K": 0.151, "500 K": 0.152, "600 K": 0.153}}, "run_times": ["r²SCAN+rVV10 relaxation, perturbation theory and Allen–Feldman sums in our DFT code (100 atoms): 706 s on 16 vCPUs (AMD EPYC)."]}